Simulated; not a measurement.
{"formula": "Cu2ZnInSe4", "space_group": "I-42m", "property": "orbital make-up of the electronic states", "method": {"name": "r²SCAN, with Löwdin's projections of the states", "program": "our DFT code", "known_error": "In our tests on 61 crystals, our DFT code and VASP agreed within 0.05 eV on a centre and 1 point on a share nine times in ten, but another choice of orbitals often changes a share by 10 to 60% of itself, and typically moves a centre by 0.1 eV, or by 0.3 for an early metal's d and 0.7 for a metal's p."}, "notes": ["Our DFT code projects the states on free atoms' orbitals, made orthogonal by Löwdin's method, and our own script averages over energy, so counts and shares are approximate.", "A shell's centre is the mean energy of the middle 80% of its filled states, over all its element's atoms, and its marks are the means around their 10% and 90% points. Its count includes its share of the bonds, so a formally empty shell has one too.", "In our tests against measurement (in arXiv:1505.05245 and arXiv:2007.11150), r²SCAN put the d states of Zn and Cd 1.6 to 3.2 eV too high.", "Energies are from the Fermi level, and states are counted down to −12 eV, or −17 for Zn 3d, In 5s, In 5p and Se 4p. A shell may have gaps between its marks, so its centre is a mean and needn't be a level. Weight in a distant band can pull a mark far out, and the centre too.", "Densities of states are of both spins, and are converged to about 5%, except beside narrow peaks and in dips. Those at the Fermi level are averaged over about 0.1 eV, so beside a steep edge they take in its tail.", "The rest of the states lies in shells that aren't named, such as most elements' outer s, or in no orbital, as between the atoms. Most metals' empty p shells aren't projected on, so their neighbours' counts and shares take in part of that weight.", "These states are calculated without spin–orbit coupling, which would split In 5p and Se 4p."], "structure": {"cell": {"a": 5.668, "c": 11.435}, "sites": [["Cu", "4d", 0, 0.5, 0.25], ["Zn", "2a", 0, 0, 0], ["In", "2b", 0, 0, 0.5], ["Se", "8i", 0.2382, 0.2382, 0.1343]], "relaxed_in": "r²SCAN", "starting_structure": "a calculated one from the Alexandria database"}, "values": {"filled_shells": {"Cu 3d": {"electrons_per_atom": 9.7, "centre_eV": -1.94, "lower_mark_eV": -3.4, "upper_mark_eV": -0.7}, "Zn 3d": {"electrons_per_atom": 10.0, "centre_eV": -6.85, "lower_mark_eV": -7.0, "upper_mark_eV": -6.4}, "In 5s": {"electrons_per_atom": 1.0, "centre_eV": -6.36, "lower_mark_eV": -13.1, "upper_mark_eV": -3.0}, "In 5p": {"electrons_per_atom": 1.6, "centre_eV": null, "lower_mark_eV": null, "upper_mark_eV": -1.3}, "Se 4p": {"electrons_per_atom": 4.8, "centre_eV": -3.07, "lower_mark_eV": -5.4, "upper_mark_eV": -0.6}}, "states_at_the_fermi_level_per_eV_per_atom": 0.53, "mean_states_per_eV_per_atom_in_ranges_from_the_fermi_level": {"−1.5 to 0 eV": 0.94, "−0.3 to 0 eV": 0.81, "0 to 0.3 eV": 0.34, "0 to 1.5 eV": 0.084}, "shares_at_the_fermi_level_percent": {"Se 4p": 56, "Cu 3d": 39, "In 5p": 1, "Zn 3d": 1, "the rest": 4}, "states_at_the_fermi_level_per_eV_per_atom_of_its_element": {"Cu 3d": 0.83, "Zn 3d": 0.024, "In 5s": 0.007, "In 5p": 0.036, "Se 4p": 0.6}}, "ground_state": {"method": "r²SCAN", "program": "our DFT code", "energy_above_hull_meV_per_atom": 17, "magnetic_order": "none"}, "notes_on_the_results": {"notes": ["Part of In 5p lies far down, among the s bands, which pull its lower mark down to −13.2 eV, and can pull its centre too, which comes out at −5.70 eV, so neither is given as a value.", "Within 1.5 eV of the Fermi level the density of states, per eV and atom and averaged over about 0.1 eV, is highest (1.35) at −1.10 eV. It stays above half of that from −2.03 to −0.03 eV, which reaches beyond those 1.5 eV. Unaveraged, it is under 0.002, as in a gap or a very light band, from about +0.54 to +1.44 eV."]}, "run_times": {"this_property": ["Our DFT code, r²SCAN single point with density of states (8 atoms, 7×7×7 k-mesh, 13×13×13 k-mesh for the density of states): 29 s on 16 vCPUs (AMD EPYC)."]}}